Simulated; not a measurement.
{"formula": "Ba6Nb2O11", "space_group": "P1", "property": "piezoelectric response", "method": {"name": "r²SCAN, from the Berry phases and stresses of strained cells, the Born charges and the vibrations at Γ, at 0 K", "program": "dft", "known_error": "In our tests of r²SCAN on three crystals like wurtzite, d₃₃ was 2 to 20% from the measured one, and a soft crystal's coefficients, or those whose electrons' and atoms' parts largely cancel, can be much further off."}, "notes": ["The coefficients are the independent ones of one domain, in Voigt's notation, with x along a and y in the plane of a and b. e is for a held strain, and d for a free crystal. Both change sign in the inverted crystal.", "The remaining notes are on the crystal's structure and ground state.", "In a wide-gap oxide of Ti, V, Nb, Ta, Mo or W, the gap in r²SCAN is typically 0 to 15% below the measured edge of absorption, by our tests."], "structure": {"cell": {"a": 6.188, "b": 6.196, "c": 20.402, "alpha": 91.09, "beta": 97.44, "gamma": 119.54}, "sites": [["Ba", "1a", 0, 0, 0], ["Ba", "1a", 0.0391, 0.4949, 0.6838], ["Ba", "1a", 0.1097, 0.0774, 0.1837], ["Ba", "1a", 0.1797, 0.0384, 0.3732], ["Ba", "1a", 0.2681, 0.6294, 0.8735], ["Ba", "1a", 0.3885, 0.1807, 0.7159], ["Ba", "1a", 0.4752, 0.7615, 0.2161], ["Ba", "1a", 0.5282, 0.7223, 0.4058], ["Ba", "1a", 0.6174, 0.2939, 0.9053], ["Ba", "1a", 0.659, 0.8078, 0.5894], ["Ba", "1a", 0.7249, 0.3666, 0.0888], ["Ba", "1a", 0.9385, 0.4379, 0.5006], ["Nb", "1a", 0.2952, 0.1173, 0.5447], ["Nb", "1a", 0.3641, 0.6821, 0.0447], ["Nb", "1a", 0.7561, 0.3992, 0.2947], ["Nb", "1a", 0.8281, 0.8347, 0.7946], ["O", "1a", 0.0058, 0.5313, 0.3712], ["O", "1a", 0.0275, 0.4567, 0.9885], ["O", "1a", 0.1259, 0.8378, 0.6024], ["O", "1a", 0.1973, 0.9927, 0.8256], ["O", "1a", 0.1991, 0.7991, 0.1048], ["O", "1a", 0.2346, 0.3456, 0.6014], ["O", "1a", 0.3136, 0.4092, 0.1038], ["O", "1a", 0.3648, 0.8955, 0.4895], ["O", "1a", 0.4165, 0.9578, 0.9868], ["O", "1a", 0.4411, 0.4004, 0.2946], ["O", "1a", 0.4591, 0.6219, 0.7634], ["O", "1a", 0.4641, 0.387, 0.4854], ["O", "1a", 0.5226, 0.5571, 0.985], ["O", "1a", 0.5734, 0.0609, 0.3259], ["O", "1a", 0.6245, 0.2343, 0.6042], ["O", "1a", 0.7032, 0.9018, 0.0988], ["O", "1a", 0.7678, 0.9583, 0.8715], ["O", "1a", 0.8066, 0.2653, 0.2181], ["O", "1a", 0.8288, 0.5202, 0.7948], ["O", "1a", 0.8851, 0.738, 0.2636], ["O", "1a", 0.8872, 0.01, 0.7181], ["O", "1a", 0.9589, -0.0014, 0.4858]], "relaxed_in": "r²SCAN", "starting_structure": "a guess, made by putting other elements into another crystal's structure, and relaxing or resizing it with learned potentials"}, "values": {"largest_longitudinal_e_C_per_m2": 0.2, "largest_longitudinal_d_pC_per_N": 2.4, "largest_shear_d_pC_per_N": 5.1, "size_of_hydrostatic_d_pC_per_N": 0.6, "largest_longitudinal_g_mV_m_per_N": 11.9, "largest_thickness_coupling_k2_percent": 0.1, "largest_shear_thickness_coupling_k2_percent": 0.4, "largest_clamped_film_e31f_C_per_m2": 0.18, "largest_harvesting_figure_GPa": 0.17, "e_C_per_m2": {"e11": 0.15, "e12": -0.09, "e13": -0.01, "e14": 0.0, "e15": 0.03, "e16": 0.09, "e21": -0.01, "e22": 0.18, "e23": -0.02, "e24": -0.07, "e25": 0.0, "e26": 0.03, "e31": -0.03, "e32": 0.03, "e33": -0.02, "e34": 0.06, "e35": -0.01, "e36": 0.01}, "d_pC_per_N": {"d11": 2.2, "d12": -1.7, "d13": -0.3, "d14": -0.1, "d15": 0.9, "d16": 2.7, "d21": -0.8, "d22": 2.0, "d23": -0.6, "d24": -1.6, "d25": 0.3, "d26": 0.8, "d31": -0.4, "d32": 0.5, "d33": -0.2, "d34": 1.6, "d35": -0.5, "d36": 0.4}}, "ground_state": {"method": "r²SCAN", "program": "dft", "energy_above_hull_meV_per_atom": 0, "magnetic_order": "none"}, "notes_on_the_results": {"notes": ["Elastic constants, with the atoms free and no field: C₁₁ = 121, C₁₂ = 61.8, C₁₃ = 60.7, C₂₂ = 132, C₂₃ = 65.0, C₃₃ = 165, C₄₄ = 41.1, C₅₅ = 37.1 and C₆₆ = 33.5 GPa, among others.", "The longitudinal e is largest in size along (x, y, z) = (−0.10, 0.95, −0.29), at +0.20 C/m². Of that, +0.01 comes from the electrons with the atoms held, and +0.19 from the atoms' shifts.", "A plate's most nearly longitudinal thickness vibration has a coupling k² of up to 0.1%, with the plate's normal along (x, y, z) = (−0.20, 0.95, −0.26). Along it, the static permittivity with the cell held is 23.7, and the stiffness against stretching is 131 GPa. A shear thickness vibration's k² is up to 0.4%, with the normal along (x, y, z) = (0.85, −0.51, 0.09). Its motion is along (x, y, z) = (0.50, 0.85, 0.16), with an e of 0.16 C/m² in size and a stiffness at zero field of 32.0 GPa. The static permittivity along that normal is 21.7.", "In a film that its substrate holds in the plane, the transverse coefficient e₃₁,f, which is the charge on its faces for a stretch in the plane, is up to 0.18 C/m² in size, with the film's normal along (x, y, z) = (0.99, 0.12, 0.00). With that normal, e₃₁,f is −0.18 C/m² for a stretch along (x, y, z) = (−0.12, 0.98, 0.18), against −0.10 for one across that. Of the −0.18, −0.04 comes from the electrons with the atoms held, and −0.14 from the atoms' shifts. The harvesting figure e₃₁,f²/ε is up to 0.17 GPa, with the normal along (x, y, z) = (1.00, 0.09, 0.00), where the film's relative permittivity is 22.6.", "In size, the largest longitudinal d is 2.4 pC/N, along (x, y, z) = (0.97, 0.23, 0.07). The largest voltage coefficient g of a plate with electrodes on its faces, which is d over the free crystal's permittivity, both along its normal, is 11.9 mV m/N, along (x, y, z) = (0.98, 0.18, 0.07). The largest shear coefficient of any cut is 5.1 pC/N in size, with the field along (x, y, z) = (−0.84, 0.54, 0.00), and the shear in a plane that contains the field. The hydrostatic coefficient, which is the polarisation that an equal pressure on all sides gives, is 0.6 pC/N in size."]}, "run_times": {"this_property": ["r²SCAN DFPT Γ-point phonons, permittivity and Born charges with their ground state (38 atoms, 16 k-points, further k-points of its own for the field's response): 5.3 min on 16 vCPUs (Intel Xeon).", "r²SCAN single point with Berry-phase polarisation, 13 runs (38 atoms, 32 k-points): 17 to 52 s each on 16 vCPUs, summing to 6.5 min.", "Together these used 3.1 vCPU-hours."]}}